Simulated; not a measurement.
{"material": "I4/mcm Mo₅Si₃(101) on I4/mmm TiAl₃(112)", "family": "joints between two conductors", "design": {"substrate": "TiAl3", "film": "Mo5Si3", "fit": 1}, "method": "One abrupt interface between two stoichiometric slabs in vacuum, at 0 K, with the film strained to the substrate. Indices are on the axes of each space group's standard setting. Each crystal was relaxed beforehand in r²SCAN+rVV10 in VASP. The learned potential PET-MAD ranked its faces and endings, and with D3 chose the arrangement, and but for magnetic metals and some other magnets set the film's thinning and inner displacements and each slab's far face, which DFT holds as they are. r²SCAN+rVV10 in our DFT code (PAW, 480 eV, dipole correction) relaxed up to 6 Å on each side of the interface, and the same atoms of each slab alone, for up to three pairs of endings. The values are those of the pair with the highest work of separation less the cost of its two cuts, which is the potential's less what the bare slabs gain in DFT.", "check_against_measurements": {"summary": "The works were compared with published values for 30 pairs. The 6 pairs of solid elements, whose values rest on estimated surface energies, were 0.27 J/m² off (root mean square), but the 24 of a metal on a carbide, nitride or boride, mostly measured as liquid drops and then raised by 28% (the median by which the solid metals' calculated surface energies exceed their liquids' measured surface tensions), were 1.3 J/m² too high on average, and their differences hardly beat predicting none (1.15 against 1.26 J/m²). The work functions of 41 faces, nearly all of elements, were 0.31 eV off, and 0.11 eV too low on average. Works between other compounds, and the distance, are unchecked. About a fifth of the library was added after this comparison: most of its magnets, ordered alloys and semimetals, every crystal of over 24 atoms, and those with Pr, Nd or a noble gas.", "properties": {"work of separation": {"bar": "missed, with an error in a change of 1.18 J/m², against a bar of 0.45 and 1.44 for predicting no change", "least_change_taken_as_resolved": "1.45 J/m²"}, "contact potential": {"bar": "missed, with an error in a change of 0.41 eV, against a bar of 0.30 and 0.82 for predicting no change", "least_change_taken_as_resolved": "0.45 eV"}}}, "warnings": ["Nothing tests how far the two crystals would react in time, or whether this interface could be grown. Other faces, endings or oxygen contents can give very different values."], "substrate": {"formula": "TiAl3", "space_group": "I4/mmm", "lattice_lengths_A": [3.816, 3.816, 8.548], "face": "(112)", "cells_in_the_ending": 1, "outer_planes_before_relaxing": "TiAl₃, TiAl₃ at 2.3 Å", "on_the_relaxed_bare_face": "each element's outermost atom lies at a depth of 0.0 Å for Al and 0.2 Å for Ti", "bare_work_function_eV": 4.24}, "film": {"formula": "Mo5Si3", "space_group": "I4/mcm", "lattice_lengths_A": [9.634, 9.634, 4.892], "face": "(101)", "cells_in_the_ending": 1, "outer_planes_before_relaxing": "Mo, MoSi at 0.5 Å, Mo₂Si at 0.8 Å, Si at 1.1 Å", "on_the_relaxed_bare_face": "each element's outermost atom lies at a depth of 0.0 Å for Mo and 0.2 Å for Si", "note": "The lattice lengths are the unstrained crystal's, and the bare levels the strained film's.", "bare_work_function_eV": 4.44}, "fit": "1 cell of Mo₅Si₃(101) on 2 of TiAl₃(112), with [11-1] along [1-31], in 54.5 Å² and 96 atoms; the film is strained by +4.9% and −0.1% in the plane and −1.5% along its normal", "values": {"work_of_separation_J_per_m2": 3.71, "shortest_distance_across_A": 2.54, "contact_potential_eV": 0.2}, "standard_errors": {"work_of_separation_J_per_m2": 0.05, "contact_potential_eV": 0.08, "shortest_distance_across_A": 0.04}, "definitions": {"work_of_separation_J_per_m2": "The energy to part the interface into two relaxed slabs, with the film still strained.", "shortest_distance_across_A": "The shortest distance between an atom of the substrate and one of the film.", "contact_potential_eV": "The film's work function less the substrate's, on the bare faces that join.", "standard_errors": "Rough allowances for tied endings, a field in a slab, charge in r²SCAN's bands or a semimetal's gap on the k-mesh. They aren't statistical, and leave out the method's own error."}, "search": ["the learned potential PET-MAD, with D3's dispersion, relaxed 48 placings of 3 pairs of endings, and has a work of separation of 3.97 J/m² for this one", "TiAl₃ ends, before relaxing and in one cell of its face, in TiAl₃, TiAl₃ at 2.3 Å", "Mo₅Si₃ ends, before relaxing and in one cell of its face, in Mo, MoSi at 0.5 Å, Mo₂Si at 0.8 Å, Si at 1.1 Å"], "other_endings": ["in the same DFT with Mo₅Si₃ ending in MoSi, Mo₂Si at 0.4 Å, Si at 0.7 Å, Mo at 1.1 Å, which ranks 0.01 J/m² behind: contact potential +0.19 eV and work of separation 3.81 J/m², with a bare work function of 4.43 eV for Mo₅Si₃ and Si–Al nearest across (its joined cell's furthest atom, of Si, moved 0.38 Å)", "in the same DFT with Mo₅Si₃ ending in Mo, Mo at 0.7 Å, MoSi at 1.2 Å, Mo₂Si at 1.5 Å, which ranks 0.05 J/m² behind: contact potential +0.03 eV and work of separation 3.75 J/m², with a bare work function of 4.27 eV for Mo₅Si₃ and Mo–Al nearest across (its joined cell's furthest atom, of Mo, moved 0.55 Å)", "another pair of endings ties with the first, in this ranking or in the potential's alone, so its values could have come first"], "bonding": "shortest distance across 2.54 Å (Mo–Ti, the film's atom first); contacts within 1.17 times their covalent radii and 0.7 Å of both atoms' shortest: Mo–Ti 7.3 per nm² at 2.54–3.32 Å, Si–Al 7.3 per nm² at 2.56–2.63 Å, Mo–Al 18.3 per nm² at 2.60–3.14 Å, Si–Ti 5.5 per nm² at 2.66–2.98 Å", "structure": {"cell_A": [[5.054, 5.396, 0.0], [-5.054, 5.396, 0.0], [0.0, 0.0, 38.4]], "symbols": "Ti Al Al Al Ti Al Al Al Ti Al Al Al Ti Al Al Al Ti Al Al Al Ti Al Al Al Ti Al Al Al Ti Al Al Al Ti Al Al Al Ti Al Al Al Ti Al Al Al Ti Al Al Al Mo Si Mo Mo Si Mo Si Mo Mo Si Mo Mo Si Mo Si Mo Mo Si Mo Mo Si Mo Si Mo Mo Si Mo Mo Si Mo Si Mo Mo Si Mo Mo Si Mo Si Mo Mo Si Mo Mo Si Mo Si Mo", "substrate_atoms": 48, "positions_from_the_learned_potential_A": [[-2.14, 8.1, 6.98], [-2.33, 5.4, 6.87], [0.32, 1.39, 6.92], [0.32, 4.01, 6.92], [-0.73, 5.4, 9.16], [-0.69, 8.09, 9.23], [1.81, 4.05, 9.19], [-3.25, 6.74, 9.19], [0.73, 2.7, 11.47], [-4.32, 5.4, 11.47], [-1.79, 6.75, 11.47], [3.26, 4.05, 11.47], [-2.88, 5.4, 13.76], [2.17, 2.7, 13.76], [-0.35, 9.44, 13.76], [-0.35, 6.75, 13.76], [-1.44, 8.08, 16.0], [-1.43, 5.4, 15.96], [1.09, 1.34, 16.07], [1.09, 4.04, 15.98], [-4.98, 5.35, 18.64], [0.05, 2.65, 18.24], [2.6, 4.04, 18.23], [-2.47, 6.77, 18.31], [-2.14, 2.7, 6.98], [2.72, 5.4, 6.87], [0.32, 6.78, 6.92], [0.32, 9.41, 6.92], [4.33, 5.4, 9.16], [-0.69, 2.7, 9.23], [-3.24, 4.05, 9.19], [1.81, 6.74, 9.19], [0.73, 8.09, 11.47], [0.73, 5.4, 11.47], [3.26, 6.75, 11.47], [-1.79, 4.05, 11.47], [2.17, 5.4, 13.76], [2.17, 8.09, 13.76], [-0.35, 4.05, 13.76], [-0.35, 1.35, 13.76], [-1.44, 2.7, 16.0], [3.65, 5.4, 16.1], [1.12, 6.74, 16.02], [1.08, 9.45, 16.03], [-0.05, 5.4, 18.25], [0.13, 8.07, 18.18], [-2.41, 3.99, 18.2], [2.54, 6.71, 18.4], [0.25, 6.55, 31.53], [-0.33, 1.92, 31.38], [-2.71, 7.83, 31.08], [2.91, 5.53, 31.22], [-2.04, 5.37, 31.36], [2.29, 8.31, 30.86], [-0.32, 8.93, 30.99], [0.22, 4.21, 30.41], [-4.24, 5.55, 29.89], [1.37, 6.31, 29.29], [-1.2, 6.84, 29.19], [3.08, 4.37, 29.13], [-1.99, 4.41, 29.03], [-1.25, 1.87, 28.89], [1.36, 2.33, 28.68], [0.79, 8.56, 28.29], [0.29, 4.43, 27.66], [4.76, 5.26, 27.29], [-2.79, 5.75, 27.02], [-1.98, 8.66, 26.91], [-2.01, 3.27, 26.89], [2.28, 6.16, 26.81], [-0.28, 6.65, 26.56], [0.29, 2.04, 26.18], [0.78, 8.75, 25.51], [1.34, 4.15, 25.13], [-1.22, 4.64, 24.88], [-1.99, 7.53, 24.78], [-1.98, 2.13, 24.78], [3.85, 5.05, 24.67], [-3.7, 5.55, 24.4], [0.78, 6.36, 24.03], [0.31, 2.27, 23.36], [-0.29, 8.43, 22.96], [-2.78, 3.52, 22.8], [-2.02, 6.44, 22.6], [3.07, 6.43, 22.64], [2.3, 3.96, 22.61], [-0.38, 4.5, 22.4], [-4.8, 5.24, 21.88], [0.82, 6.52, 21.3], [1.36, 1.76, 20.72], [-1.27, 2.38, 20.63], [-1.98, 5.25, 20.41], [3.14, 5.32, 20.46], [-1.26, 8.27, 20.44], [1.3, 8.84, 20.36], [0.89, 4.13, 20.24]], "relaxed_positions_A": [[-2.14, 8.1, 6.98], [-2.33, 5.4, 6.87], [0.32, 1.39, 6.92], [0.32, 4.01, 6.92], [-0.73, 5.4, 9.16], [-0.69, 8.09, 9.23], [1.81, 4.05, 9.19], [-3.25, 6.74, 9.19], [0.73, 2.7, 11.47], [-4.32, 5.4, 11.47], [-1.79, 6.75, 11.47], [3.26, 4.05, 11.47], [-2.88, 5.4, 13.76], [2.17, 2.7, 13.76], [-0.35, 9.44, 13.76], [-0.35, 6.75, 13.76], [-1.43, 8.09, 16.02], [-1.41, 5.41, 15.98], [1.1, 1.35, 16.07], [1.1, 4.04, 15.99], [-4.97, 5.33, 18.74], [0.05, 2.62, 18.25], [2.6, 4.04, 18.23], [-2.47, 6.75, 18.33], [-2.14, 2.7, 6.98], [2.72, 5.4, 6.87], [0.32, 6.78, 6.92], [0.32, 9.41, 6.92], [4.33, 5.4, 9.16], [-0.69, 2.7, 9.23], [-3.24, 4.05, 9.19], [1.81, 6.74, 9.19], [0.73, 8.09, 11.47], [0.73, 5.4, 11.47], [3.26, 6.75, 11.47], [-1.79, 4.05, 11.47], [2.17, 5.4, 13.76], [2.17, 8.09, 13.76], [-0.35, 4.05, 13.76], [-0.35, 1.35, 13.76], [-1.43, 2.72, 16.0], [3.67, 5.4, 16.11], [1.13, 6.74, 16.04], [1.09, 9.43, 16.03], [-0.04, 5.39, 18.27], [0.14, 8.05, 18.22], [-2.4, 3.98, 18.21], [2.55, 6.71, 18.4], [0.23, 6.55, 31.58], [-0.35, 1.92, 31.42], [-2.73, 7.83, 31.13], [2.89, 5.53, 31.27], [-2.06, 5.37, 31.41], [2.27, 8.32, 30.9], [-0.34, 8.94, 31.03], [0.2, 4.21, 30.46], [-4.26, 5.55, 29.93], [1.35, 6.31, 29.33], [-1.22, 6.84, 29.23], [3.06, 4.37, 29.17], [-2.01, 4.41, 29.08], [-1.27, 1.87, 28.94], [1.34, 2.33, 28.73], [0.77, 8.57, 28.34], [0.27, 4.43, 27.71], [4.74, 5.26, 27.34], [-2.81, 5.76, 27.07], [-1.99, 8.66, 26.96], [-2.03, 3.28, 26.94], [2.26, 6.16, 26.86], [-0.29, 6.65, 26.61], [0.27, 2.04, 26.22], [0.76, 8.76, 25.56], [1.32, 4.15, 25.17], [-1.23, 4.63, 24.92], [-2.0, 7.55, 24.81], [-1.99, 2.13, 24.82], [3.89, 5.05, 24.73], [-3.69, 5.57, 24.45], [0.77, 6.35, 24.11], [0.29, 2.28, 23.37], [-0.31, 8.38, 22.97], [-2.8, 3.5, 22.84], [-2.03, 6.42, 22.62], [3.05, 6.4, 22.67], [2.26, 3.97, 22.65], [-0.39, 4.51, 22.42], [-4.8, 5.21, 21.97], [0.85, 6.52, 21.25], [1.34, 1.74, 20.74], [-1.29, 2.38, 20.67], [-1.99, 5.24, 20.44], [3.13, 5.29, 20.48], [-1.28, 8.25, 20.47], [1.29, 8.85, 20.36], [0.88, 4.12, 20.27]], "largest_force_eV_per_A": 0.053}, "run_times": ["structure search with the learned potential PET-MAD and D3 (96 atoms): 266 s on 16 vCPUs (AMD EPYC).", "r²SCAN+rVV10 relaxation of a slab in our DFT code, 7 runs (48 to 96 atoms): 27 to 187 s each on 16 vCPUs (AMD EPYC, Intel Xeon).", "r²SCAN+rVV10 single point of a slab in our DFT code, 7 runs (48 to 96 atoms): 24 to 322 s each on 16 vCPUs (AMD EPYC, Intel Xeon)."]}